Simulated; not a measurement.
{"formula": "LiBa4Ga5Se12", "space_group": "P-42_1c", "property": "the gap and the moments in a hybrid functional", "method": {"name": "a hybrid functional, starting from the crystal as relaxed in r²SCAN+rVV10", "program": "dft", "settings": {"hybrid": "r2SCAN0"}, "run_in": "r²SCAN0", "as_run": ["The DFT code calculated the crystal as relaxed in r²SCAN+rVV10, with no atom moved, in r²SCAN0, which has 25% exact exchange at every range, with the rest of exchange and correlation from r²SCAN."], "in_general": "Bands and any moments are made self-consistent in the hybrid from the ground state's magnetic order, with atoms held and without spin–orbit coupling. The less a crystal screens, the more exact exchange it needs. In our tests against 125 nonmagnetic solids' measured gaps, HSE06 was mostly nearer where PBE0 gave under 5 eV, which averaged 0.5 too wide. PBE0 was nearer above. Beyond 6.5 eV both fell short. The DFT code gives the levels and the moments, and our own scripts find the band edges among them."}, "notes": ["The DFT code calculated the crystal as relaxed in r²SCAN+rVV10, with no atom moved, in r²SCAN0, which has 25% exact exchange at every range, with the rest of exchange and correlation from r²SCAN."], "values": {"band_gap_by_r²SCAN0_in_eV": 3.92}, "structure": {"cell": {"a": 13.612, "c": 6.525}, "sites": [["Li", "2a", 0, 0, 0], ["Ba", "8e", 0.0209, 0.3062, 0.0498], ["Ga", "2b", 0, 0, 0.5], ["Ga", "8e", 0.1431, 0.7557, 0.5527], ["Se", "8e", 0.0136, 0.6418, 0.5485], ["Se", "8e", 0.095, 0.9032, 0.7355], ["Se", "8e", 0.197, 0.7938, 0.2099]], "relaxed_in": "r²SCAN+rVV10", "starting_structure": "a measured one from the Crystallography Open Database"}, "notes_on_the_results": {"notes": ["Band gap (r²SCAN0): 3.92 eV, direct, at Γ. r²SCAN+rVV10's own gap is 2.43 eV, and direct."]}, "run_times": {"this_calculation": ["r²SCAN0 single point with band energies (44 atoms, 4 k-points, bands at 6 k-points): 2.1 min on 32 vCPUs (AMD EPYC)."]}}